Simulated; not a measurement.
{"formula": "Ti3Rh4In", "space_group": "Pmma", "property": "Bader charges", "method": {"name": "r²SCAN, with Bader's analysis of the density", "program": "our DFT code", "known_error": "In our tests on over 100 crystals, our DFT code's and VASP's mean charges of an element differed by 0.01 e in the median, and by about 0.3 e at most, in perchlorates, where our DFT code's match a calculation with all the electrons."}, "notes": ["Sites are numbered by element in the order of the structure's list, and are given only where an element's atoms differ by 0.05 e or more.", "A Bader charge is not an oxidation state: in a salt it's usually smaller, and in an alloy it also counts how the atoms share the space.", "Our own script averages the atoms' charges, and gives any maximum of the density on a bond between two like atoms of a non-metal or metalloid to those atoms.", "Electrons between the atoms, as in an electride, count as an atom's unless the density has a maximum there."], "caution": "The crystal's structure or ground state is in some doubt; see the notes after the results.", "structure": {"cell": {"a": 8.956, "b": 6.021, "c": 4.507}, "sites": [["Ti", "2a", 0, 0, 0], ["Ti", "2e", 0.25, 0, 0.4678], ["Ti", "2f", 0.25, 0.5, 0.4641], ["Rh", "4h", 0, 0.2369, 0.5], ["Rh", "4k", 0.25, 0.2394, 0.9512], ["In", "2b", 0, 0.5, 0]], "relaxed_in": "r²SCAN", "starting_structure": "a calculated one from the Alexandria database"}, "values": {"mean_charges_e": {"Ti": 1.49, "Rh": -1.22, "In": 0.41}, "charges_of_unlike_sites_e": {"Ti1": 1.52, "Ti2": 1.49, "Ti3": 1.45}, "mean_basin_volumes_Å3": {"Ti": 9.6, "Rh": 19.3, "In": 15.4}}, "ground_state": {"method": "r²SCAN", "program": "our DFT code", "energy_above_hull_meV_per_atom": 34, "magnetic_order": "none"}, "notes_on_the_results": {"notes": ["The remaining notes are on the crystal's structure and ground state.", "Started from a learned potential's guess instead, DFT relaxes the crystal into another form, with space group P4/mmm and 15.14 Å³ per atom, which is 7 meV per atom lower.", "Another structure of this formula, one built by analogy with a form of Rh₄Zn₃In, in space group R-3m, lies 31 meV per atom below the crystal."]}, "run_times": {"this_property": ["Our DFT code, r²SCAN single point with Bader charges (16 atoms, 378 k-points): 27 s on 16 vCPUs (Intel Xeon)."]}}